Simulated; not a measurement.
{"formula": "SrLaAg4", "space_group": "Immm", "property": "Bader charges", "method": {"name": "r²SCAN, with Bader's analysis of the density", "program": "our DFT code", "known_error": "In our tests on over 100 crystals, our DFT code's and VASP's mean charges of an element differed by 0.01 e in the median, and by about 0.3 e at most, in perchlorates, where our DFT code's match a calculation with all the electrons."}, "notes": ["A Bader charge is not an oxidation state: in a salt it's usually smaller, and in an alloy it also counts how the atoms share the space.", "Our own script averages the atoms' charges, and gives any maximum of the density on a bond between two like atoms of a non-metal or metalloid to those atoms.", "Electrons between the atoms, as in an electride, count as an atom's unless the density has a maximum there."], "structure": {"cell": {"a": 4.756, "b": 7.841, "c": 8.27}, "sites": [["Sr", "2a", 0, 0, 0], ["La", "2d", 0.5, 0, 0.5], ["Ag", "8l", 0, 0.2372, 0.3332]], "relaxed_in": "r²SCAN", "starting_structure": "a calculated one from the Alexandria database"}, "values": {"mean_charges_e": {"Sr": 1.39, "La": 1.5, "Ag": -0.72}, "mean_basin_volumes_Å3": {"Sr": 20.0, "La": 24.6, "Ag": 27.4}}, "ground_state": {"method": "r²SCAN", "program": "our DFT code", "energy_above_hull_meV_per_atom": 22, "magnetic_order": "none"}, "run_times": {"this_property": ["Our DFT code, r²SCAN single point with Bader charges (6 atoms, 576 k-points): 24 s on 4 vCPUs (AMD EPYC)."]}}